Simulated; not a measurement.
{"formula": "Ca3In2As4", "space_group": "Pnnm", "property": "point defect", "of": {"defect": "interstitial As"}, "method": {"name": "r²SCAN+rVV10 supercell at one k-point, searched from several starting structures in PBEsol, corrected for its size, and set against HSE06's band edges", "program": "VASP 6.6.1, with our DFT code for the band edges and the permittivity, and pydefect 0.10.1 for the correction"}, "notes": ["Charges from +1 to −3 were calculated, in a supercell of 72 atoms whose images lie 10.9 Å apart. There, at one mean-value k-point, away from Γ, VASP relaxed 18 defect structures with PBEsol, and then, with r²SCAN+rVV10, the best at each charge that the defect held. A relaxation stops, often at its first step in the second functional, once it is predicted to gain under 4 meV more in the first or 8 meV in the second, and that gain is counted. One that runs out of steps may have up to 50 meV left. The size correction (after Kumagai and Oba) uses a static permittivity of 16 to 24 by axis.", "Each charge's spin was chosen at a k-point that splits degenerate levels, and in PBEsol unless another came close there, so a higher one may be the true one. Only its likeliest places were calculated, so a lower one may have been missed. Only the nearest neighbours are listed, so longer bonds may be left out."], "caution": "Some of these results are doubtful; see the notes after them.", "values": {"host_band_gap_eV": 0.88, "stable_charges": [1, -1], "further_charges_may_be_stable": true, "transition_levels": [{"charges": "+1/-1", "above_valence_band_eV": 0.33, "below_conduction_band_eV": 0.55}], "formation_energy_with_fermi_level_at_valence_band_top_eV": {"+1": 1.7, "0": 2.1, "-1": 2.36}, "formation_energy_with_fermi_level_in_mid_gap_eV": 1.92, "growth_for_these_energies": {"favours_the_defect": "most", "chemical_potentials_from_elements_at_0_K_eV": {"As": -0.05}, "in_equilibrium_with": ["solid CaAs₃ from the Materials Project", "solid InAs from the Materials Project"]}, "opposite_growth": {"chemical_potentials_from_elements_at_0_K_eV": {"As": -0.86}, "in_equilibrium_with": ["solid CaIn₂As₂ (structure by analogy)", "solid Ca₃InAs₃ (structure by analogy)"], "adds_to_formation_energy_eV": 0.81}, "capture_of_a_carrier": {"charge_before": 1, "captures": "electron", "zero_phonon_line_eV": 0.48, "relaxation_energy_eV": 0.43, "mean_phonon_energy_meV": 15, "huang_rhys_factor": 27.9, "classical_barrier_to_nonradiative_capture_eV": 0.0, "emission_peak_if_radiative_eV": null, "emission_width_at_300_K_eV": null}}, "structure": {"cell": {"a": 6.606, "b": 16.095, "c": 4.314}, "sites": [["Ca", "2a", 0, 0, 0], ["Ca", "4g", 0.2779, 0.1954, 0], ["In", "4g", 0.14, 0.4117, 0], ["As", "4g", 0.2289, 0.827, 0], ["As", "4g", 0.2576, 0.5708, 0]], "relaxed_in": "r²SCAN+rVV10", "starting_structure": "a calculated one from the Materials Project"}, "ground_state": {"method": "r²SCAN+rVV10", "program": "our DFT code", "energy_above_hull_meV_per_atom": 0, "magnetic_order": "none"}, "notes_on_the_results": {"notes": ["Aligned by the mean electrostatic potential, HSE06's valence-band top lies 0.13 eV below r²SCAN+rVV10's, and its conduction-band bottom 0.10 eV above r²SCAN+rVV10's, whose gap is 0.65 eV with the supercell's settings. Unless it is said below, a deep level stays put while those edges move, so its depth changes by that edge's shift.", "The level (+1/−1) takes more than one electron at once, but there the charge 0 lies 0.07 eV higher, so near that a negative U isn't shown.", "At a charge of −1, it has 1 As at 2.43 Å, 1 In at 2.62 Å and 2 Ca at 2.74 to 2.77 Å, and one As atom has moved 1.1 Å away from it. At a charge of +1, it has 3 As at 2.58 to 2.79 Å and 2 Ca at 2.71 to 2.88 Å.", "From its element at 0 K, whatever else that would form, it costs 0.05 eV less.", "At a charge of +1 the defect can capture an electron from the conduction-band bottom, which frees 0.48 eV. The atoms then move, by 5.8 amu^½ Å in mass-weighted distance, and give 0.43 eV to phonons, so the emission peaks at 0.05 eV. Of that relaxation, 0.06 eV is the correction for the cell's size, mostly for the ions' polarisation beyond it. The motion and its forces are only those within the cell. By the forces that set off that motion, the phonons' mean energy is 15 meV, and so the Huang–Rhys factor is 28. That makes the band 0.19 eV wide at half its height in the cold, and 0.36 eV at 300 K. The two states' parabolas cross 0.00 eV up, which is the classical barrier to capture without light. Any error in HSE06's gap passes into these energies. This capture is at the level (+1/0), 0.40 eV above the valence-band top and 0.48 eV below the conduction-band bottom. That isn't among the levels above, since the state at a charge of 0 misses being stable by 0.07 eV where it comes nearest. In that state, with one unpaired electron and 36% of the atoms' spin on one As, it has 3 As at 2.49 to 2.99 Å and 2 Ca at 2.72 to 2.79 Å. Stiff modes rule the phonons' mean energy, so the Huang–Rhys factor is a lower bound. By these energies so much of what the capture frees goes to phonons that it would hardly give light, so its peak and width are only for information. In our tests in GaN, this method's emission peaks were 0.15 to 0.9 eV too low.", "With the Fermi level at the valence-band top, the formation energy is 6.55 eV at a charge of −3. By these runs that charge is never stable, and in a larger cell the defect may not keep it.", "The remaining notes are on the crystal's structure and ground state.", "Learned potentials relaxed some other structures of this formula and put them higher, and DFT didn't calculate them, so one may still be lower.", "At its size, the gap in r²SCAN+rVV10 is typically 20 to 40% too narrow, by our tests, and can be under half the real one."], "on_the_method": {"known_error": "This sort of defect wasn't checked systematically, but donors' levels deeper than 0.1 eV were 0.4 eV from measured ones on average, and anion vacancies' 0.6 eV; formation energies were 0.5 eV off for Schottky and Frenkel pairs, nearly all in halides, and a like calculation of neutral oxygen vacancies was 0.8 eV off."}}, "run_times": {"this_property": ["Our DFT code, r²SCAN single point, 2 runs (18 atoms): 15 s (24 k-points) and 22 s (84 k-points) on 4 vCPUs (AMD EPYC).", "Our DFT code, r²SCAN single point with band energies (18 atoms, 48 k-points, bands at 90 k-points): 24 s on 16 vCPUs (AMD EPYC).", "Our DFT code, r²SCAN single point with band energies (18 atoms, 48 k-points, bands at 4 k-points): 20 s on 4 vCPUs (AMD EPYC).", "Our DFT code, HSE06 single point with band energies (18 atoms, 32 k-points, bands at 1 k-point): 1.9 min on 32 vCPUs (Intel Xeon).", "Our DFT code, r²SCAN single point with band energies (18 atoms, 64 k-points, bands at 4 k-points): 21 s on 4 vCPUs (AMD EPYC).", "Our DFT code, r²SCAN DFPT Γ-point phonons, permittivity and Born charges with their ground state (18 atoms, 84 k-points, further k-points of its own for the field's response): 8.8 min on 16 vCPUs (Intel Xeon).", "pydefect, finite-size charge corrections, 21 runs: 2 to 3 s each on 4 vCPUs (AMD EPYC), summing to 51 s.", "Its runs, timed or not, include those on the perfect crystal, and any on an element, but not those behind its hull of competing phases."]}}